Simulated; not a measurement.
{"title": "Selective deposition: binding and first reactions of Mo(MeCp)(CO)₂(NO) [dicarbonyl(methylcyclopentadienyl)(nitrosyl)molybdenum] on bare W(110)", "notation": "A star marks what is bound to the surface. MeCp is methylcyclopentadienyl, CO is carbonyl and NO is nitrosyl.", "series": [{"series": "Selective deposition: Mo(MeCp)(CO)₂(NO) [dicarbonyl(methylcyclopentadienyl)(nitrosyl)molybdenum] on each surface", "what_changes": "the surface"}, {"series": "Selective deposition: each precursor on bare W(110)", "what_changes": "the precursor"}], "method": {"slab": "The slab was cut from the bulk crystal, with 4 atomic layers. The lowest 2 are held at the bulk's places. For this record DFT relaxed all but the 32 held atoms of the slab's 64 (W₆₄), in a periodic cell of 10.95 by 10.95 Å at 109° (1.13 nm²) that is 27.5 Å high.", "dft": "Plane-wave PAW DFT, with a cutoff of 540 eV (around which the plane waves fade out), a 3×3 mesh of k-points centred on Γ, Gaussian smearing of 0.2 eV and a dipole correction. Each gas is one molecule in a box, at the same cutoff. Structures were converged on r²SCAN+rVV10's own forces, to 0.03 eV/Å unless a doubt says otherwise, by our optimiser, in which a learned potential only chooses the next point. Each energy is then a single point with a search for lower electronic states, magnetic ones included. The values in optB88-vdW, rev-vdW-DF2 and RPBE are such single points on r²SCAN+rVV10's structures, and not those methods' own minima or saddles. RPBE has no dispersion term, so can put a state that dispersion binds, as it does a large adsorbed molecule, far too high.", "search_for_poses": "Poses of the whole molecule were proposed by the learned potential PET-MAD-S 1.6.0 and another learned potential, from 240 starts and by brief heating. DFT relaxed 6 of the lowest. The bound state is the lowest that stayed whole, of those and of the reactions' own starts, and a lower one may exist.", "search_for_reactions": "The sorts of reaction were chosen by rule, from the molecule's groups and the face's sites. Each was searched with the potential PET-MAD (PET-MAD-S 1.6, learned from r²SCAN without spin), with D3(BJ) added, from many docked starts at a few sites of each kind and from the lowest poses, by climbing from half-made bonds and by driving them. DFT followed the likeliest paths of the likeliest sorts, going by their tops and by how firmly their products are held. A product is its own path's, and a lower one may lie at another site. A saddle has a negative curvature in DFT, and was followed down on both sides. No barrier was searched for between the gas, the bound state and a path's own start. A lower path, or another reaction altogether, may exist.", "warnings": "The optimiser's points go through the program's interface for dynamics, which can warn of a trajectory's energy whenever the search jumps to an unrelated structure. A real change of electronic state at a given structure shows against its single point, and is then listed as a doubt.", "states": "All of these are r²SCAN+rVV10's, unless a key names another method. An atom's number is its place in the cell, and a bonded neighbour is any atom within about 1.3 times the sum of the covalent radii, which at a saddle can be a mere contact. Energies count from the surface before the step, with any arriving gas far away. An imaginary wavenumber is from DFT's curvature along a direction that the optimiser's model gave, so its size is a lower limit. Where a molecule has no bound empty level, its LUMO is a state of its box. A d band's centre is taken from 10 eV below the Fermi level to 5 eV above. The dipole is the whole cell's, and is positive where its positive end is on top. Positions are those of the molecule and the atoms that hold it, with the vacuum along +z."}, "known_errors": ["This method's transition states missed our check against measurements: r²SCAN+rVV10 put 18 of 19, mostly of small molecules on silicon and metals, lower against the gas than experiments do, and was off by 0.38 eV on average (76% of their mean size, or 3.7 decades in a rate at 250 °C), and rev-vdW-DF2 by 0.30 eV (59%). A second check judged r²SCAN+rVV10's mean errors by pass marks that we fixed beforehand. Its measurements are mostly of small molecules, and its desorptions mostly of weakly bound ones, near 200 K. The 55 free-energy barriers to desorption from metals were 22% off, mostly too high, which passes, but is no better than guessing one value for all (rev-vdW-DF2 was 30% off, mostly too low, and misses). Without Au and Ag r²SCAN+rVV10's error is 32%, which would miss. The 31 on bare oxides and graphite were 18% off, which passes (rev-vdW-DF2 was 29% off, and misses). The 20 prefactors of desorption were 1.5 decades off, mostly too high, which only just passes, but is no better than guessing one value for all. The 16 free-energy barriers to a first reaction on metals were 26% off, mostly too low, which misses (rev-vdW-DF2 was 26% off, mostly too low, and misses). The 14 free-energy barriers to a layer's decomposition on metals were 51% off, mostly too high, which misses, and is no better than guessing one value for all (rev-vdW-DF2 was 50% off, and misses). The worst was four times too high, in a perfect layer that left its fragments no free site, and 3 more layers gave no value. The 10 chances that a precursor reacts at a collision were 4.2 decades off, too high in 8, which misses, and is no better than guessing one value for all (rev-vdW-DF2 was 4.0 decades off, too high in 8, and misses). About half of those references are our estimates from the dose that saturates a face, whereas the calculation is for its best site. The 12 chances that H₂ or CH₄ reacts at a collision with a metal were 1.6 decades off, too high in 12, which passes (rev-vdW-DF2 was 1.0 decades off, too high in 10, and passes). The 43 full layers' densities were 27% off, which misses. On metals the outcome was right for 42 of 43 molecules that react on heating, and 18 of 27 that leave whole, which misses. Another 5 of its slowest cases hadn't ended. No rate was checked for a precursor of Mo, Ru or Hf, on a native oxide, or for any precursor on a layer.", "In r²SCAN+rVV10, 39 bound states moved by 0.02 eV on average (1% of the binding), and by 0.2 eV at most. The tops of 34 fastest reactions moved by 0.11 eV (11% of the barrier): four were lower by 0.1 to 0.5 eV, and three were higher, the worst by 0.8 and 1.2 eV. Once a slower reaction's top fell by 0.5 eV, which made it the fastest. Both searches share their potentials and their rules for sites, so they can miss the same path.", "Outside the rates, energies are electronic ones, extrapolated to no smearing, with no zero-point, thermal or entropy terms and no spin–orbit coupling. They hold for this slab and coverage, and the slab's size wasn't varied for this case.", "The face is one ideal slab, without steps, defects or impurities other than any that its description names, and it carries one such molecule in each cell.", "These are calculated steps on ideal slabs, and no forecast of whether or where a film grows, even where the methods agree. A rule that we built on such steps called 22 of 50 published cases of selective deposition rightly (44%), where always saying “no selectivity” gets 25."], "doubts": ["Some of these results are doubtful; see the notes after them."], "binding": {"value": {"quantity": "adsorption energy, which is negative where it binds. With its sign turned it's the barrier to desorption, if none lies in the way of adsorption", "eV": {"r²SCAN+rVV10": -7.07, "optB88-vdW": -6.0, "rev-vdW-DF2": -6.22, "RPBE": -3.54}, "agreement": "The slab's 3 methods with dispersion agree on the sign, and span 1.07 eV, or 15% of r²SCAN+rVV10's value. RPBE, without dispersion, has the same sign as r²SCAN+rVV10."}, "relaxed_poses_above_the_lowest_in_r²SCAN+rVV10_eV": "0.00 (it reacted), 0.04 (it reacted), 0.58 (it reacted), 4.09, 4.16, 4.25. These are the relaxations' own energies, before any search for a lower magnetic state.", "held_by": "4 bonds between its Mo and the face's W, 6 bonds between its C and the face's W, 3 bonds between its N and the face's W and 3 bonds between its O and the face's W", "shortest_distances_Å": {"its Mo to the face's W": 2.66, "its C to the face's W": 2.06, "its N to the face's W": 2.02}, "its_most_stretched_bond": "N–O, by 24%", "states": {"the surface alone": {"bonded_neighbours_Å": {"W49": "10 W at 2.68 to 3.16", "W50": "10 W at 2.68 to 3.16"}, "bader_charges_e": {"W49": -0.06, "W50": -0.06}, "work_function_eV": 4.99, "d_band_centres_from_the_fermi_level_eV": {"W49": -0.2, "W50": -0.2}, "dipole_e_Å": 0.06}, "the free molecule": {"bonded_neighbours_Å": {"Mo65": "N83 1.81, C81 1.98, C79 1.98, C70 2.35, C71 2.36, C69 2.37, C66 2.38, C67 2.40", "C81": "O82 1.15, Mo65 1.98"}, "bader_charges_e": {"Mo65": 1.51, "C81": 0.86}, "homo_lumo_gap_eV": {"r²SCAN+rVV10": 2.92}}, "the bound molecule": {"bonded_neighbours_Å": {"W49": "C79 2.24, C81 2.29, 10 W at 2.64 to 3.26, Mo65 2.66", "W50": "C81 2.06, 10 W at 2.64 to 3.17, Mo65 3.22", "Mo65": "C79 2.00, C81 2.24, C69 2.33, C71 2.33, C70 2.33, C66 2.35, C67 2.38, N83 2.16, W49 2.66, W54 2.92, W53 2.96, W50 3.22", "C81": "O82 1.36, W50 2.06, W49 2.29, W61 2.30, Mo65 2.24"}, "bader_charges_e": {"W49": 0.41, "W50": 0.34, "Mo65": 1.3, "C81": -0.33, "sum over the atoms from the gas": -3.11}, "work_function_eV": 4.09, "dipole_e_Å": 0.62}}, "vibrations": {"method": "r²SCAN+rVV10, harmonic, with imaginary wavenumbers written as negative", "moving_atoms": "C8H7MoNO3", "zero_point_energy_less_the_reactants_eV": -0.07, "wavenumbers_per_cm": [3241, 3231, 3222, 3216, 3119, 3084, 3018, 1506, 1483, 1472, 1425, 1415, 1397, 1365, 1257, 1250, 1244, 1090, 1065, 1053, 1046, 1042, 993, 946, 940, 888, 859, 853, 841, 802, 638, 621, 613, 594, 550, 549, 492, 477, 453, 448, 419, 389, 372, 362, 356, 337, 327, 309, 291, 227, 202, 177, 170, 164, 155, 144, 126, 86, 62, 32]}, "positions_Å": "W49 3.65 5.10 12.60; W50 2.77 7.76 12.75; W52 4.57 2.56 12.76; W53 6.42 5.13 12.76; W54 5.40 7.85 12.63; W58 8.24 7.74 12.82; W61 0.95 5.16 12.83; Mo65 4.60 6.15 14.86; C66 4.99 7.52 16.72; C67 3.63 7.15 16.79; C68 2.46 8.07 16.78; C69 3.59 5.72 16.92; C70 4.92 5.24 16.98; C71 5.79 6.34 16.85; H72 5.37 8.53 16.58; H73 2.65 8.95 16.16; H74 2.26 8.41 17.80; H75 1.56 7.57 16.41; H76 2.69 5.13 16.94; H77 5.21 4.20 17.06; H78 6.87 6.31 16.80; C79 4.83 4.23 14.30; O80 4.79 3.03 14.78; C81 2.47 6.28 14.15; O82 1.43 5.63 14.74; N83 6.47 6.82 14.02; O84 7.61 7.40 14.68"}, "reactions": [{"sort": "scission of its N–O bond", "equation": "Mo(MeCp)(CO)₂(NO) → O* + C₈H₇MoNO₂*", "reacting_bonds": {"where_the_path's_search_began": "over one W atom", "bonds_to_break": ["N83–O84"], "pairs_that_the_search_drew_together": ["N83–W50", "O84–W50"]}, "outcome": "No barrier was found along this path. DFT followed it downhill to the reacted state. It starts 0.40 eV below the reactants apart, with the gas's nearest atom 3.4 Å from one of the surface's.", "values": [{"quantity": "reaction energy with all the products on the surface, from the reactants apart", "eV": {"r²SCAN+rVV10": -11.29, "optB88-vdW": -9.91, "rev-vdW-DF2": -10.16, "RPBE": -7.35}, "agreement": "The slab's 3 methods with dispersion agree on the sign, and span 1.38 eV, or 12% of r²SCAN+rVV10's value. RPBE, without dispersion, has the same sign as r²SCAN+rVV10."}], "states": [{"state": "the path's start", "is": "no minimum, but the point from which DFT's free relaxation began, as the potential's search placed it", "energy_eV": -0.4, "lengths_Å": {"N83–O84": 1.17, "N83–W50": 3.97, "O84–W50": 4.02}}, {"state": "the path's end", "is": "a minimum", "energy_eV": -11.29, "lengths_Å": {"N83–O84": 2.72, "N83–W50": 2.12, "O84–W50": 4.48}, "bonded_neighbours_Å": {"W50": "N83 2.12, C79 2.27, 10 W at 2.72 to 3.25, Mo65 2.89", "N83": "W62 1.96, W50 2.12, W61 2.14, Mo65 1.96", "O84": "W58 2.01, W57 2.04, W62 2.08"}, "bader_charges_e": {"W50": 0.49, "N83": -1.42, "O84": -1.16, "sum over the atoms from the gas": -4.17}, "work_function_eV": 3.95, "dipole_e_Å": 0.71, "other_bonds_since_the_reactants": "W49–Mo65, W49–C79, W49–C81, W50–Mo65, W50–C79, W52–O82, W54–C79, W54–O80 and 9 more formed"}], "positions_Å": {"the path's end": "W49 3.81 5.18 12.63; W50 2.68 7.75 12.78; W52 4.56 2.54 12.76; W54 5.51 7.76 12.73; W57 -1.78 5.16 12.70; W58 8.15 7.78 12.63; W61 1.00 5.07 12.78; W62 -0.09 7.77 12.76; W64 1.80 2.52 12.67; Mo65 2.53 5.91 15.01; C66 1.31 6.26 17.00; C67 1.64 4.88 16.95; C68 0.69 3.73 16.89; C69 3.07 4.79 17.00; C70 3.60 6.10 17.08; C71 2.51 7.02 17.08; H72 0.31 6.66 16.93; H73 0.47 3.37 17.90; H74 1.11 2.90 16.32; H75 -0.25 4.02 16.43; H76 3.64 3.87 16.95; H77 4.65 6.37 17.10; H78 2.58 8.09 17.11; C79 4.14 6.82 14.26; O80 5.23 7.41 14.72; C81 2.64 4.12 14.08; O82 2.98 2.82 14.39; N83 1.17 6.84 13.95; O84 -1.55 6.81 13.88"}}, {"sort": "scission of its Mo–CO bond", "equation": "Mo(MeCp)(CO)₂(NO) → Mo(MeCp)(CO)(NO)* + CO*", "reacting_bonds": {"where_the_path's_search_began": "with only the ligand brought to a W atom bonded to ten W", "bonds_to_break": ["Mo65–C81"], "pairs_that_the_search_drew_together": ["C81–W50"]}, "outcome": "Two saddles were found on the path.", "values": [{"quantity": "barrier, from the bound molecule to the highest saddle", "eV": {"r²SCAN+rVV10": 0.46, "optB88-vdW": 0.43, "rev-vdW-DF2": 0.43, "RPBE": 0.39}, "agreement": "The slab's 3 methods with dispersion span 0.03 eV, or 7% of r²SCAN+rVV10's value."}, {"quantity": "energy of the highest saddle, from the reactants apart", "eV": {"r²SCAN+rVV10": -6.61, "optB88-vdW": -5.57, "rev-vdW-DF2": -5.79, "RPBE": -3.15}, "agreement": "The slab's 3 methods with dispersion agree on the sign, and span 1.04 eV, or 16% of r²SCAN+rVV10's value. RPBE, without dispersion, has the same sign as r²SCAN+rVV10."}, {"quantity": "reaction energy with all the products on the surface, from the reactants apart", "eV": {"r²SCAN+rVV10": -7.12, "optB88-vdW": -5.94, "rev-vdW-DF2": -6.16, "RPBE": -3.6}, "agreement": "The slab's 3 methods with dispersion agree on the sign, and span 1.18 eV, or 17% of r²SCAN+rVV10's value. RPBE, without dispersion, has the same sign as r²SCAN+rVV10."}], "notes": ["Where two minima follow each other on the path, the saddle between them wasn't located. They can differ in conformation or in bonding.", "In the potential, 1 of the 17 paths that were found reached the product with no saddle."], "states": [{"state": "saddle 1", "is": "a saddle", "energy_eV": -6.61, "lengths_Å": {"Mo65–C81": 3.85, "C81–W50": 2.24}, "imaginary_wavenumber_per_cm": 220, "bonded_neighbours_Å": {"W50": "C81 2.24, 10 W at 2.70 to 3.23, Mo65 3.28", "Mo65": "C79 1.99, C71 2.31, C70 2.32, C66 2.35, C69 2.36, C67 2.42, N83 2.04, W49 2.73, W54 2.76, W53 2.82, W50 3.28", "C81": "O82 1.29, W62 2.05, W61 2.17, W50 2.24"}, "bader_charges_e": {"W50": 0.29, "Mo65": 1.13, "C81": -0.07, "sum over the atoms from the gas": -3.21}, "work_function_eV": 4.3, "dipole_e_Å": 0.48, "other_bonds_since_the_reactants": "W49–Mo65, W49–C79, W52–C79, W52–O80, W53–Mo65, W53–C79, W53–N83, W54–Mo65 and 6 more formed"}, {"state": "the path's end", "is": "a minimum", "energy_eV": -7.12, "lengths_Å": {"Mo65–C81": 5.42, "C81–W50": 3.86}, "bonded_neighbours_Å": {"W50": "10 W at 2.65 to 3.20, Mo65 3.27", "Mo65": "C79 2.00, C70 2.31, C71 2.31, C69 2.36, C66 2.36, C67 2.42, N83 2.05, W49 2.68, W54 2.79, W53 2.82, W50 3.27", "C81": "O82 1.25, W62 1.97, W57 2.25, W61 2.49"}, "bader_charges_e": {"W50": 0.06, "Mo65": 1.09, "C81": 0.05, "sum over the atoms from the gas": -3.19}, "work_function_eV": 4.23, "dipole_e_Å": 0.53, "other_bonds_since_the_reactants": "W49–Mo65, W49–C79, W50–Mo65, W52–C79, W52–O80, W53–Mo65, W53–C79, W53–N83 and 8 more formed"}]}], "other_sorts_that_were_searched": [{"sort": "scission of one of its C–H bonds", "equation": "Mo(MeCp)(CO)₂(NO) → C₈H₆MoNO₃* + H*, by C–H scission", "outcome": "The potential ranked it behind those above, so DFT didn't follow it."}, {"sort": "scission of its Mo–NO bond", "equation": "Mo(MeCp)(CO)₂(NO) → Mo(MeCp)(CO)₂* + NO*", "outcome": "The potential ranked it behind those above, so DFT didn't follow it."}], "rates": {"about": "Rates are by transition-state theory, from each named method's energies on r²SCAN+rVV10's structures, with a value for each temperature. The spread is the range of the methods' logarithms. rev-vdW-DF2 and optB88-vdW are close kin, so their agreement shows little. Gases are ideal, with their translation, rigid rotation, symmetry number and spin. Calculated vibrations are r²SCAN+rVV10's harmonic ones, of the whole molecule and of the surface's light atoms that it engages. A small imaginary one counts as real, and any under 50 cm⁻¹ is raised to that. Estimated vibrations come from a rule of ours, which turns a gas's rigid motions into soft vibrations and is fitted to calculated ones, so their prefactors are only typical ones. On 919 calculated states, most of them outside that fit, it misses the free energy's thermal part by 12% on average (about 13-fold in a rate at 280 °C), and by far more with bulky ligands, so it's shifted to match a like calculated state where there is one. Every site is taken to cover 0.2 nm², to match the calculated one, to ignore its neighbours and to trap each molecule that strikes it while it's empty. Desorption follows from that by detailed balance. “At once” marks a constant over kT/h, about 10¹³ s⁻¹, where this theory fails and no spread is given. A reaction's rate is how fast an unreacted site is converted for good, if that were its only reaction. A product can fall back until its by-product leaves, or until a further step uses it up, which is assumed to take a second. Only the time that a site spends unreacted is counted, so a rate can exceed that step's. A reaction with no barrier, whose product lies below the bound molecule, is taken straight from the gas, with no wait as that molecule, so its rate is an upper limit. The rate includes the wait for a molecule, so it can't exceed the collisions, and methods that all reach that limit may still differ on the barrier. Tunnelling, other conformers and a weakly bound molecule's free gliding are left out, so the spread isn't the whole error. These are single steps on an ideal face, and not rates of growth.", "celsius": [150, 250, 350, 450], "gas_pressure_Pa": 10, "log10_collisions_with_a_site_per_second": [4.2, 4.2, 4.1, 4.1], "the_whole_molecule": {"vibrations": "calculated", "entropy_of_adsorption_J_per_mol_K_at_250_C_and_1_bar": -263, "desorption": {"log10_prefactor_per_second_at_250_C": 21.7, "arrhenius_activation_energy_eV_at_250_C": {"r²SCAN+rVV10": 7.1, "rev-vdW-DF2": 6.25, "optB88-vdW": 6.03}, "log10_rate_constant_per_second": {"r²SCAN+rVV10": [-62.9, -46.7, -35.7, -27.8], "rev-vdW-DF2": [-52.8, -38.5, -28.9, -21.9], "optB88-vdW": [-50.1, -36.4, -27.1, -20.4], "spread": [12.8, 10.3, 8.6, 7.4]}}, "log10_share_of_sites_taken_if_it_did_not_react": {"r²SCAN+rVV10": [0.0, 0.0, 0.0, 0.0], "rev-vdW-DF2": [0.0, 0.0, 0.0, 0.0], "optB88-vdW": [0.0, 0.0, 0.0, 0.0], "spread": [0.0, 0.0, 0.0, 0.0]}}, "reactions": [{"equation": "Mo(MeCp)(CO)₂(NO) → O* + C₈H₇MoNO₂*", "note": "No barrier was found on the path to its product, so its rate is an upper limit.", "vibrations": "calculated", "log10_chance_that_a_colliding_molecule_reacts_before_it_leaves": {"r²SCAN+rVV10": [0.0, 0.0, 0.0, 0.0], "rev-vdW-DF2": [0.0, 0.0, 0.0, 0.0], "optB88-vdW": [0.0, 0.0, 0.0, 0.0], "spread": [0.0, 0.0, 0.0, 0.0]}, "log10_rate_per_site_per_second_if_it_were_the_only_reaction": {"r²SCAN+rVV10": [4.2, 4.2, 4.1, 4.1], "rev-vdW-DF2": [4.2, 4.2, 4.1, 4.1], "optB88-vdW": [4.2, 4.2, 4.1, 4.1], "spread": [0.0, 0.0, 0.0, 0.0]}}, {"equation": "Mo(MeCp)(CO)₂(NO) → Mo(MeCp)(CO)(NO)* + CO*", "note": "By r²SCAN+rVV10 at 150 °C its product mostly falls back, so its rate rests on the assumed further step, and would be higher if that is quicker, as when its parts move apart on the metal or one of them desorbs.", "vibrations": "calculated and estimated", "over_its_transition_state_from_the_bound_molecule": {"log10_prefactor_per_second_at_250_C": 12.7, "log10_rate_constant_per_second": {"r²SCAN+rVV10": [6.6, 7.8, 8.5, 9.1], "rev-vdW-DF2": [6.9, 8.0, 8.8, 9.3], "optB88-vdW": [7.0, 8.1, 8.8, 9.4], "spread": [0.4, 0.3, 0.3, 0.3]}}, "log10_rate_per_site_per_second_if_it_were_the_only_reaction": {"r²SCAN+rVV10": [0.1, 0.0, 0.0, -0.1], "rev-vdW-DF2": [-1.2, -1.0, -0.9, -0.9], "optB88-vdW": [-1.2, -1.1, -1.0, -0.9], "spread": [1.3, 1.1, 1.0, 0.8]}}]}, "notes_on_the_results": {"doubts": ["The bound molecule has a bond far longer than in the gas (N–O, by 24%), so it's only loosely called whole."]}, "run_times": ["placing of the adsorbate's starts, by geometry alone: 4 s on 4 vCPUs (Intel Xeon).", "relaxations with a learned potential, and not DFT, 2 runs (84 atoms): 2 to 44 s each on one shared H100.", "anneals by molecular dynamics, and relaxations with a learned potential, and not DFT, 3 runs (84 atoms): 40 to 61 s each on one shared H100.", "search for poses with the learned potential PET-MAD-S 1.6.0 and D3 (84 atoms): 662 s on 16 vCPUs (AMD EPYC).", "r²SCAN+rVV10 relaxation, with the learned potential PET-MAD choosing the steps, 9 runs (64 to 84 atoms): 108 to 1,112 s each on 16 vCPUs (AMD EPYC, Intel Xeon).", "r²SCAN+rVV10 single point, with a search for lower electronic states, 12 runs (64 to 84 atoms): 536 to 2,754 s each on 16 vCPUs (AMD EPYC, Intel Xeon).", "r²SCAN+rVV10 relaxation of a molecule in the DFT code, with the learned potential PET-MAD choosing the steps (20 atoms): 102 s on 16 vCPUs (Intel Xeon).", "r²SCAN+rVV10 single point of a molecule in the DFT code, with a search for lower electronic states (20 atoms): 65 s on 16 vCPUs (AMD EPYC).", "search for the step's paths with the learned potential PET-MAD and D3(BJ), 4 runs (84 atoms): 1,057 to 3,641 s each on 32 vCPUs (AMD EPYC, Intel Xeon).", "r²SCAN+rVV10 search for saddles and their ends in the DFT code, with the learned potential PET-MAD choosing the steps, 2 runs (84 atoms): 3,749 to 31,108 s each on 32 vCPUs (Intel Xeon).", "rev-vdW-DF2 single point of a molecule in the DFT code, with a search for lower electronic states (20 atoms): 19 s on 16 vCPUs (AMD EPYC).", "optB88-vdW single point of a molecule in the DFT code, with a search for lower electronic states (20 atoms): 22 s on 16 vCPUs (AMD EPYC).", "RPBE single point of a molecule in the DFT code, with a search for lower electronic states (20 atoms): 14 s on 16 vCPUs (AMD EPYC).", "rev-vdW-DF2 single point, with a search for lower electronic states, 3 runs (64 to 84 atoms): 257 to 575 s each on 16 vCPUs (AMD EPYC, Intel Xeon).", "optB88-vdW single point, with a search for lower electronic states, 3 runs (64 to 84 atoms): 663 to 1,164 s each on 16 vCPUs (Intel Xeon).", "RPBE single point, with a search for lower electronic states, 3 runs (64 to 84 atoms): 257 to 1,914 s each on 16 vCPUs (AMD EPYC, Intel Xeon).", "rev-vdW-DF2 single points on 5 structures in the DFT code, with a search for lower electronic states (84 atoms): 1,742 s on 16 vCPUs (AMD EPYC).", "optB88-vdW single points on 5 structures in the DFT code, with a search for lower electronic states (84 atoms): 2,226 s on 16 vCPUs (AMD EPYC).", "RPBE single points on 5 structures in the DFT code, with a search for lower electronic states (84 atoms): 3,405 s on 16 vCPUs (Intel Xeon).", "r²SCAN+rVV10 force constants by finite differences in the DFT code, 9 runs (20 to 84 atoms): 604 to 5,474 s each on 16 vCPUs (AMD EPYC, Intel Xeon)."]}